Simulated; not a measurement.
{"formula": "LiAgPdCl6", "space_group": "P4_2nm", "property": "refractive index and optical absorption", "method": {"name": "r²SCAN by independent particles, moved to HSE06's gap, without excitons, local fields, phonons or spin–orbit coupling", "program": "dft", "known_error": "In our tests on 54 crystals with direct gaps over 1.2 eV, it missed the refractive index measured below the gap by 3% on average, while Abbe numbers were about a quarter too high, and absorption near the edge was often only half the measured."}, "notes": ["The onsets share the error of HSE06's gap. We have no test on such crystals, and in our tests on nine compounds of Pd, Pt or Ir without moments, none an oxide, fluoride or chloride, HSE06 missed the measured gap by 0.3 eV on average, either way.", "The remaining notes are on the crystal's structure and ground state.", "r²SCAN puts Cu's and Ag's filled d levels too high, so such a compound's gap is typically 1 to 2 eV too narrow, and can close."], "caution": "Some of these results are doubtful; see the notes after them.", "values": {"refractive_index_at_long_wavelengths": 3.03, "electronic_permittivity": 9.17, "refractive_index_at_589_nm": 2.3, "refractive_index_at_589_nm_by_polarisation": {"across c": 2.55, "along c": 2.02}, "birefringence_at_long_wavelengths": 0.561, "birefringence_at_589_nm": 0.53, "abbe_number": null, "onset_of_direct_absorption_at_1_per_μm_eV": 1.14, "onset_above_band_gap_eV": 0.03, "onset_of_direct_absorption_at_10_per_μm_eV": 1.16, "direct_absorption_at_589_nm_per_μm": 47, "efficiency_of_an_ideal_solar_cell_0.5_μm_thick_by_direct_absorption_percent": 32.4}, "structure": {"cell": {"a": 5.992, "c": 11.166}, "sites": [["Li", "2a", 0, 0, 0], ["Ag", "2a", 0, 0, 0.3263], ["Pd", "2a", 0, 0, 0.6691], ["Cl", "4c", 0.1865, 0.1865, 0.8238], ["Cl", "4c", 0.1905, 0.1905, 0.5153], ["Cl", "4c", 0.2199, 0.2199, 0.1685]], "relaxed_in": "r²SCAN", "starting_structure": "a calculated one from the Alexandria database"}, "ground_state": {"method": "r²SCAN", "program": "dft", "energy_above_hull_meV_per_atom": 37, "magnetic_order": "none"}, "notes_on_the_results": {"notes": ["Every transition is moved up by 0.64 eV, which makes the least direct gap 1.14 eV, as in HSE06. The band gap in HSE06 is 1.11 eV, and without phonons nothing is absorbed between the two.", "The transition across r²SCAN's least direct gap, at A, is weak: its Kane energy 2|p|²/m is 0.39 eV, as a mean over polarisations (0.58 across c and 0.00 along c). That is summed over the 2 transitions within about 0.03 eV of the lowest. The first transition at that point whose mean Kane energy is 1 eV or more lies 2.19 eV higher. But absorption is strong just above that gap, so the transition across the least direct gap doesn't describe the edge.", "Some polarisation reaches 1 per μm at 1.14 eV, and at 1.30 eV all of them do, a spread of 0.17 eV. By axis, it is first reached at 1.14 eV across c and 1.30 eV along c.", "Up to 8 eV, the mean ε₂, smoothed by 0.1 eV, has 5 peaks, of which the lowest in energy and the most prominent are 11 at 1.4 eV, 9.4 at 1.9 eV, 5.4 at 3.5 eV and 2.4 at 5.1 eV.", "Light of 589 nm lies above the direct gap, so the index there is the real part of a complex one, which we haven't tested and which can change fast with the wavelength. The mean index doesn't rise from 656 nm to 486, where it is 2.79 and 2.00, so it has no Abbe number.", "Sunlight (AM1.5G) offers 44.0 mA/cm² above the band gap of 1.11 eV, of which a film 500 nm thick on a mirror, with no reflection at its front, absorbs 43.1. With only the radiative loss of a perfect absorber with that gap, a film's efficiency would be 32.4%. That is as uncertain as the absorption near the edge.", "The shift exceeds the gap that it corrects, so the strength of the absorption near the edge is uncertain."]}, "run_times": {"this_property": ["HSE06 single point with band energies (18 atoms, 75 k-points, bands at 6 k-points): 31 s on 16 vCPUs (AMD EPYC).", "r²SCAN single point with independent-particle optics (18 atoms, 100 k-points, 50-point k-mesh for the optics, 167 bands, k·p interpolation between the k-points): 2.0 min on 4 vCPUs (Intel Xeon).", "r²SCAN single point with independent-particle optics (18 atoms, 100 k-points, 1 k-point for the optics, 33 empty bands): 59 s on 4 vCPUs (Intel Xeon).", "Together these used 20 vCPU-minutes."]}}